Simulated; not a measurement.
{"property": "capture of carriers at a defect's level", "host": "wurtzite GaN", "formula": "GaN", "space_group": "P6_3mc", "defect": "Sb on a site of N", "symbol": "Sb_N", "level": "(+1/0)", "series": ["Capture at the levels of Sb_N in wurtzite GaN", "Capture at the (+1/0) level of Sb_N in wurtzite GaN, alone and with a neighbouring defect", "Capture at the (+1/0) level of defects on a site of N in wurtzite GaN", "Capture at the (+1/0) level of Sb on an anion's site, in several hosts"], "method": "Every value is calculated by DFT, and not measured, in our plane-wave PAW DFT code. Each is under its method's name: the screened hybrid HSE06; DD-r²SCAN, which is r²SCAN with a share of 1/ε∞ = 0.184 of unscreened exact exchange; the middle-range hybrid HISS; or plain r²SCAN, whose gap is too narrow. The cell has 156 sites, on r²SCAN's lattice, with one mean-value k-point and smooth cutoffs centred on 480 eV (HSE06 and HISS) and 510 eV (DD-r²SCAN and r²SCAN). Each charge's start came from a search of many sites, shapes and spins in r²SCAN and HSE06. HSE06 relaxed those starts. To find two states that a downhill path joins, one charge's structure is then given the other charge and relaxed. Each method relaxed both states at those spins, and followed each along the line through the minima, with closed shells kept unpolarised. Lower electronic states were searched for at both minima's structures, and not at the other points. The points take a looser SCF tolerance than the default, which moved a test's energy by under 0.2 meV. Where the carrier leaves its orbital on the defect, the difference of the two curves is extended as a straight line. Levels have Kumagai and Oba's correction (Phys. Rev. B 89, 195205), and count from that method's own band edges. The ions beyond the cell are added, as a second vibration that a point charge displaces, to the relaxation energies, Huang–Rhys factors, light, barriers and cross-sections. Cross-sections follow Alkauskas, Yan and Van de Walle (Phys. Rev. B 90, 075202), on each method's anharmonic curves. All take HSE06's electron–phonon coupling with the bands within 26 meV of the edge, uncorrected for the cell's charge, and a point charge's Sommerfeld factor at HSE06's harmonic mean mass. That analysis is by our own code. There is no spin–orbit coupling, dispersion term, vibrational entropy or narrowing of the gap by vibrations.", "lab_check": {"result": "This kind missed most of the marks that were set before it was compared with measurements. Only its levels passed. The figures are HSE06's, mostly for Si, Ge and GaN, and no gate oxide or silicon nitride was checked.", "levels": "Passed in HSE06 and DD-r²SCAN, and missed in the other two. 55 of 57 were found, and missed by 0.13 eV on average (10% of the gap), and by up to 0.67. DD-r²SCAN's missed by 0.13, HISS's by 0.18 and r²SCAN's by 0.28. Differences within a host missed by 0.14 eV, which is 90% of their mean size, though those over 0.2 eV had the right sign in 93% of pairs. The only three in oxides (Ga₂O₃ and ZnO) were all about 0.4 eV too shallow (34 to 71% of their depth). HSE06's gaps of GaN and AlN are 8% too narrow, and the other hybrids' 5 to 16% too wide. Oxides' gaps may be further off.", "relaxation_energies": "Missed. 20 were too large by 0.17 eV on average (53% of the measured mean), as an offset and not a factor, and the other hybrids' were larger still. In GaN about 0.07 eV of that comes from how the measured ones are defined. Changes within a host were good to 28%, and those over 0.1 eV had the right sign in 96% of pairs. Ten phonon energies were 37% too low, largely as they leave out the ions beyond the cell.", "light": "Missed. All 16 energies were too low, by 0.45 eV on average (17%; DD-r²SCAN's missed by 12% and HISS's by 11%) and by up to 1.3 in ZnO, though changes over 0.2 eV within a host all had the right sign. Ten widths in GaN were within 11% on average, but their order was unreliable.", "cross_sections": "Missed badly. 30 of 44 got a value. The 16 that release under three times their relaxation energy were off by a median factor of 10, and by up to 10⁵. The other 14 were off by a median factor of about 6,000, and by up to 10¹⁰ or more, nearly all too low, as were all 7 at attractive centres.", "barriers": "Missed. The cross-sections' own had a value for only 11, which missed by 0.02 eV on average, or as much as their size. Of the 16 classical barriers on the curves, 8 were under 0.1 eV, and the rest were 0.12 to 2.3 eV. So a high barrier or a small cross-section here doesn't show that the real capture is slow."}, "known_error": "A random sample, of 69 levels of 25 defects, was repeated in HSE06 in a cell about twice as large, at one k-point. In gaps over 2 eV the levels moved by 0.3% of the gap on average, the relaxation energies by 1.5% of their mean and the barriers by 5% of theirs. In narrower gaps those were 1.3%, 7% and 27%, the last mostly in a few cases. Cross-sections typically moved under twofold, but at worst by over 10⁵ (in Ge). By the later, fuller set of those repeats, about one in nine distances between the minima, and one in seven Huang–Rhys factors, moved by 10% or more. Searching 26 crossings in all coordinates changed their barriers by about 20% of their mean, and lowered 5 by over 0.1 eV. In a small cell, VASP's HSE06 repeated 172 sums of the two relaxation energies to 0.3% of their mean in the wider gaps, and to 0.5% in the narrower. In one more it ended in another electronic state, and was 55% higher. A barrier that rests on an extended curve is rough. Searching 47 defects again, with three times the random moves, found a state that was over 0.1 eV lower at 5 of their 154 stable charges (3%), all in oxides.", "definitions": "Q is the mass-weighted distance along the straight line from the higher charge's minimum (x = 0) to the lower's (x = 1). A charge's relaxation energy is its energy at the other's structure above its own minimum. Its phonon energy is from the cell's curvature along Q about that minimum, and its Huang–Rhys factor counts the phonons in its relaxation. A barrier on the curves is the least classical energy at which the two states meet, with the carrier at its band's edge. Tunnelling or a crossing off the line can make a real activation energy far lower, and a repulsive centre's field adds to it. Marcus's is (released − λ)²/4λ, for the mean relaxation energy λ, where the two are within twofold. A capture is inverted if it releases more than the final charge's relaxation energy. Light's energies are vertical ones, between the level and that band's edge. They're given where they lie in the gap and both charges keep the carrier on the defect, and don't show that it glows. A width is at half height, for a Gaussian. It takes one vibration along the line for all those in the cell, and so is narrower than they would give wherever soft and stiff ones both take part. A cross-section is for direct capture by many phonons alone, into one final structure, and is the coefficient over √(3kT/m), with the density-of-states mass. It leaves out capture through excited or hydrogen-like states, other vibrations, Auger capture and light, so a real one can be far larger. The carrier is taken to be in its band, though many oxides trap holes by themselves. A host's atom between the sites, with an empty site beside it, has sometimes just swung aside by about 1 Å, with its bonds whole. A small v is a vacancy.", "band_gap_eV": {"HSE06": 3.21, "DD-r²SCAN": 3.69, "HISS": 4.06, "r²SCAN": 2.36}, "level_above_valence_band_eV": {"HSE06": 0.96, "DD-r²SCAN": 1.18, "HISS": 1.22, "r²SCAN": 0.56}, "distance_between_the_minima_u½Å": {"HSE06": 1.48, "DD-r²SCAN": 1.46, "HISS": 1.49, "r²SCAN": 1.38}, "longest_move_of_an_atom_Å": {"HSE06": 0.09, "DD-r²SCAN": 0.09, "HISS": 0.1, "r²SCAN": 0.08}, "part_of_each_relaxation_energy_from_ions_beyond_the_cell_eV": 0.14, "states": [{"charge": 1, "net_spin_μB": 1, "structure_in_HSE06": "One Sb lies on a 4-fold site of N, with 4 Ga at 2.40 to 2.48 Å.", "relaxation_energy_eV": {"HSE06": 0.47, "DD-r²SCAN": 0.48, "HISS": 0.53, "r²SCAN": 0.39}, "phonon_energy_meV": {"HSE06": 35, "DD-r²SCAN": 36, "HISS": 38, "r²SCAN": 33}, "Huang_Rhys_factor": {"HSE06": 11.0, "DD-r²SCAN": 11.0, "HISS": 12.0, "r²SCAN": 9.0}}, {"charge": 0, "net_spin_μB": 0, "structure_in_HSE06": "One Sb lies on a 4-fold site of N, with 4 Ga at 2.37 to 2.38 Å.", "relaxation_energy_eV": {"HSE06": 0.52, "DD-r²SCAN": 0.53, "HISS": 0.59, "r²SCAN": 0.45}, "phonon_energy_meV": {"HSE06": 39, "DD-r²SCAN": 40, "HISS": 42, "r²SCAN": 37}, "Huang_Rhys_factor": {"HSE06": 11.0, "DD-r²SCAN": 11.0, "HISS": 12.0, "r²SCAN": 9.8}}], "electron_capture": {"reaction": "Sb_N(+1) + e⁻ → Sb_N(0)", "centre": "attractive", "energy_released_eV": {"HSE06": 2.25, "DD-r²SCAN": 2.51, "HISS": 2.84, "r²SCAN": 1.81}, "Marcus's_barrier_eV": {"HSE06": 1.56, "DD-r²SCAN": 1.98, "HISS": 2.32, "r²SCAN": 1.15}, "emitted_light_eV": {"HSE06": 1.73, "DD-r²SCAN": 1.98, "HISS": 2.25, "r²SCAN": 1.36}, "its_width_at_0_K_eV": {"HSE06": 0.39, "DD-r²SCAN": 0.4, "HISS": 0.42, "r²SCAN": 0.37}, "absorbed_light_that_frees_the_carrier_eV": {"HSE06": 2.72, "DD-r²SCAN": 2.99, "HISS": 3.37, "r²SCAN": 2.2}, "doubts_on_the_cross_section": "In HSE06 the capture releases over three times its relaxation energy, where one vibration gives far too little, and other routes usually take over. The coupling along the line is very weak, as it is where symmetry forbids it, so other vibrations, or a band just past the edge, may carry the capture. An attractive centre often captures much faster through its hydrogen-like states.", "direct_multiphonon_cross_section_at_300_K_cm²": {"HSE06": "under 1e-24", "DD-r²SCAN": "under 1e-24", "HISS": "under 1e-24", "r²SCAN": 5.6e-24}, "in_HSE06": {"coupling_eV_per_u½Å": 0.0014, "coupling_taken_at": "Sb_N(0)", "Sommerfeld_factor_at_300_K": 7.4}}, "hole_capture": {"reaction": "Sb_N(0) + h⁺ → Sb_N(+1)", "centre": "neutral", "energy_released_eV": {"HSE06": 0.96, "DD-r²SCAN": 1.18, "HISS": 1.22, "r²SCAN": 0.56}, "barrier_rests_on_an_extended_curve_in": "HSE06, DD-r²SCAN, HISS and r²SCAN", "barrier_on_the_curves_eV": {"r²SCAN": 0.02}, "Marcus's_barrier_eV": {"HSE06": 0.11, "DD-r²SCAN": 0.22, "HISS": 0.19, "r²SCAN": 0.01}, "emitted_light_eV": {"HSE06": 0.49, "DD-r²SCAN": 0.7, "HISS": 0.68, "r²SCAN": 0.16}, "its_width_at_0_K_eV": {"HSE06": 0.36, "DD-r²SCAN": 0.36, "HISS": 0.39}, "absorbed_light_that_frees_the_carrier_eV": {"HSE06": 1.48, "DD-r²SCAN": 1.71, "HISS": 1.81, "r²SCAN": 1.0}, "direct_multiphonon_cross_section_at_300_K_cm²": {"HSE06": 1.1e-15, "DD-r²SCAN": 8.1e-17, "HISS": 1.6e-16, "r²SCAN": 1.3e-14}, "its_range_among_the_hybrids_in_decades": 1.1, "in_HSE06": {"coupling_eV_per_u½Å": 0.048, "coupling_taken_at": "Sb_N(+1)", "Sommerfeld_factor_at_300_K": 1.0, "coefficient_at_300_K_cm³_per_s": 1.1e-08, "cross_section_cm²": {"150 K": 9.2e-16, "450 K": 1.4e-15}, "its_activation_energy_near_300_K_eV": 0.01}}, "agreement_between_methods": {"the_level_lies": {"in the gap's lower half": "HSE06, DD-r²SCAN, HISS and r²SCAN"}, "the_lower_barrier_on_the_curves_is": {"the hole's": "HSE06, DD-r²SCAN, HISS and r²SCAN"}, "the_electron's_capture_is": {"inverted": "HSE06, DD-r²SCAN, HISS and r²SCAN"}, "the_hole's_capture_is": {"inverted": "HSE06, DD-r²SCAN, HISS and r²SCAN"}, "range_of_λ_among_the_hybrids_as_percent_of_its_mean": 13}, "atoms_in_HSE06": {"orbital_that_takes_the_carrier": "By Löwdin's projections at x = 0.5 and one k-point, which can make like atoms differ, it has 40% on Sb1 (mostly p), 9% on Ga4 (mostly p), 8% on N2 (mostly p), 6% on N3 (mostly p) and 6% on N1 (mostly p), and 7% on the half of the atoms that is furthest from the defect.", "bonds_and_near_distances_that_change_most_Å_from_+1_to_0": ["Ga4–Sb1 2.480 → 2.374", "Ga5–Sb1 3.287 → 3.237", "Ga6–N2 1.965 → 1.917", "Ga4–N4 1.896 → 1.938", "Ga3–Sb1 2.415 → 2.375", "N3–Ga7 1.955 → 1.916"], "columns": "atom | place at x = 0, in Å from the defect's middle | move to x = 1, in Å | moments at x = 0 and 1, in μB | Bader charges likewise", "nearest_atoms": ["Sb1 | 0.00 0.00 0.00 | 0.01 0.01 0.03 | 0.38 0.00 | -0.50 -0.75", "Ga1 | 0.04 -2.23 0.89 | -0.04 0.02 -0.02 | 0.02 0.00 | 1.43 1.41", "Ga2 | 0.01 0.01 -2.41 | -0.01 0.00 0.05 | 0.01 0.00 | 1.48 1.45", "Ga3 | -1.91 1.17 0.90 | -0.01 -0.06 -0.03 | 0.03 0.00 | 1.44 1.41", "Ga4 | 1.99 1.16 0.92 | -0.05 -0.05 -0.05 | 0.10 0.00 | 1.46 1.41", "N1 | -3.24 0.02 0.08 | -0.07 -0.01 0.00 | 0.07 0.00 | -1.66 -1.68", "N2 | 3.26 0.01 0.08 | 0.07 0.01 0.00 | 0.08 0.00 | -1.65 -1.68", "N3 | 1.65 2.83 0.08 | 0.03 0.03 0.01 | 0.06 0.00 | -1.65 -1.68", "Ga5 | -0.01 -0.01 3.29 | 0.01 0.01 -0.02 | 0.00 0.00 | 1.70 1.70", "N4 | 1.64 0.95 2.77 | 0.02 0.01 0.01 | 0.04 0.00 | -1.66 -1.68", "Ga6 | 4.87 0.93 0.72 | 0.01 0.00 0.00 | 0.01 0.00 | 1.68 1.68", "Ga7 | 3.24 3.76 0.72 | 0.01 0.00 0.00 | 0.01 0.00 | 1.68 1.68"]}, "curves_in_HSE06": {"columns": "x | Q in u½Å | the cell's energy in eV above its own minimum, of Sb_N(+1) | of Sb_N(0). Brackets mark a point that the curve leaves out, as one charge's electrons are changing their state there or before it, and a dash one that wasn't obtained.", "points": ["-2.96 | -4.37 | 2.586 | 5.115", "-2.14 | -3.16 | 1.389 | 3.362", "-1.38 | -2.04 | 0.592 | 2.008", "-0.66 | -0.97 | 0.137 | 1.006", "0.00 | 0.00 | 0.000 | 0.377", "0.25 | 0.37 | 0.020 | 0.214", "0.50 | 0.74 | 0.081 | 0.096", "0.75 | 1.11 | 0.184 | 0.024", "1.00 | 1.48 | 0.326 | 0.000", "1.60 | 2.36 | (0.704) | 0.145", "2.21 | 3.27 | – | 0.609", "2.83 | 4.17 | – | 1.409", "3.46 | 5.11 | – | 2.610"]}, "host_crystal": {"primitive_cell_Å": ["3.1839 0.0000 0.0000", "-1.5920 2.7574 0.0000", "0.0000 0.0000 5.1846"], "supercell_matrix": [[3, -1, 1], [-2, -3, 2], [1, -2, -2]], "nearest_image_Å": 12.6, "means_over_directions_in_r²SCAN": {"optical_permittivity": 5.43, "static_permittivity": 9.95, "mean_longitudinal_optical_phonon_meV": 91}, "masses_of_one_band_and_valley_in_HSE06": {"electron": {"density_of_states": 0.2, "harmonic_mean": 0.2}, "hole": {"density_of_states": 1.4, "harmonic_mean": 0.51}}}, "run_times": ["HSE06 relaxation and search for lower electronic states in our DFT code, 3 runs (156 atoms): 19 to 33 s each on one H200.", "HSE06 in our DFT code: both charges' relaxations, the points of both curves, and the searches for lower electronic states (156 atoms): 199 s on one H200.", "HSE06 relaxation of the perfect supercell, and band edges in the primitive cell, in our DFT code (156 atoms): 19 s on one H200.", "HSE06 electron–phonon couplings with the band edges in our DFT code (156 atoms): 109 s on one H200.", "DD-r²SCAN in our DFT code: both charges' relaxations, the points of both curves, and the searches for lower electronic states (156 atoms): 215 s on one H200.", "DD-r²SCAN relaxation of the perfect supercell, and band edges in the primitive cell, in our DFT code (156 atoms): 17 s on one H200.", "HISS in our DFT code: both charges' relaxations, the points of both curves, and the searches for lower electronic states (156 atoms): 236 s on one H200.", "HISS relaxation of the perfect supercell, and band edges in the primitive cell, in our DFT code (156 atoms): 28 s on one H200.", "r²SCAN in our DFT code: both charges' relaxations, the points of both curves, and the searches for lower electronic states (156 atoms): 509 s on 32 vCPUs (AMD EPYC).", "r²SCAN relaxation of the perfect supercell, and band edges in the primitive cell, in our DFT code (156 atoms): 12 s on one H200."]}